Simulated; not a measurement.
{"formula": "MnPO3F·2H2O", "space_group": "P-1", "property": "effective masses", "method": {"name": "r²SCAN+U+rVV10 without spin–orbit coupling or phonons, as the bare bands' conductivity masses, averaged over each edge's carriers at 300 K", "program": "The DFT code and BoltzTraP2 26.3.1"}, "notes": ["A carrier's mass is the harmonic mean over directions.", "The distance to the next band is the least at one k-point, among the states within 0.1 eV of the edge.", "The moments are held in their order, which a real crystal may have lost at 300 K. Another order, even of nearly the same energy, can halve or double a heavy mass.", "Values are capped at 50 mₑ. A heavier mass is only rough, and the interpolation's noise can make it far too light.", "These masses can depend strongly on the U, and with the same U two codes differed by a quarter in one of our tests. Real carriers in such a crystal may hop as small polarons, which are left out.", "The remaining notes are on the crystal's structure and ground state.", "In our tests on oxides of divalent Mn or Ni, the gap in r²SCAN with a U was mostly too narrow, by up to 1.8 eV.", "r²SCAN+U+rVV10 can choose the wrong magnetic order, or give one to a crystal that really has none."], "caution": "Some of these results are doubtful; see the notes after them.", "structure": {"cell": {"a": 5.436, "b": 5.663, "c": 7.891, "alpha": 80.63, "beta": 75.77, "gamma": 71.15}, "sites": [["Mn", "2i", 0.0288, 0.2987, 0.1799], ["H", "2i", 0.2223, 0.5768, 0.4689], ["H", "2i", 0.2334, 0.8397, 0.4803], ["H", "2i", 0.2843, 0.6687, 0.185], ["H", "2i", 0.4691, 0.3926, 0.1965], ["P", "2i", 0.3524, 0.0859, 0.7992], ["O", "2i", 0.1967, 0.6947, 0.5536], ["O", "2i", 0.2057, 0.316, 0.8995], ["O", "2i", 0.2549, 0.86, 0.8679], ["O", "2i", 0.2855, 0.499, 0.2343], ["O", "2i", 0.3482, 0.9725, 0.2346], ["F", "2i", 0.2793, 0.1687, 0.6117]], "relaxed_in": "r²SCAN+U+rVV10 (U = 1.7 eV on Mn)", "starting_structure": "a calculated one from the Materials Project"}, "values": {"electron_mass_mₑ": 0.49, "electron_masses_by_direction_mₑ": {"at 26° from [1−1−1]": 0.5, "across that direction": 0.49}, "electron_mass_within_layers_mₑ": 0.49, "electron_density_of_states_mass_mₑ": 0.49, "effective_density_of_conduction_states_at_300_K_per_cm3": 8.6e+18, "distance_to_the_next_conduction_band_of_its_spin_eV": 0.95, "hole_mass_mₑ": 11, "hole_masses_by_direction_mₑ": {"at 6° from [01−1]": 4.5, "at 6° from a": 24, "at 22° from [1−1−1]": "over 50"}, "hole_mass_within_layers_mₑ": 19, "hole_density_of_states_mass_mₑ": 10, "effective_density_of_valence_states_at_300_K_per_cm3": 8.3e+20, "distance_to_the_next_valence_band_of_its_spin_eV": 0.0}, "ground_state": {"method": "r²SCAN+U+rVV10", "program": "dft", "energy_above_hull_meV_per_atom": 10, "magnetic_order": "antiferromagnetic"}, "notes_on_the_results": {"notes": ["Holes: 4.51 mₑ at 6° from [01−1], 23.9 at 6° from a and 690 at 22° from [1−1−1], with a harmonic mean of 11.3. Within the layers the mass runs from 15.4 mₑ at 3° from b to 25.0 at 12° from the normal to the bc plane, with a harmonic mean of 19.0. Their density-of-states mass, with all bands and valleys, is 10.3 mₑ. At the edge's own wavevector, the next band of its spin lies 0.16 eV lower. Among the states within 0.1 eV of the edge, that vertical distance falls to zero.", "The magnetic cell is twice as large as the crystal's primitive cell. That folds the bands, so the next band can be the same one, brought from another wavevector."], "on_the_method": {"known_error": "We have no test on magnets or on bands as narrow as its holes', whose masses depend strongly on the functional and the U, and whose real carriers often hop as small polarons."}}, "run_times": {"this_property": ["r²SCAN+U+rVV10 single point with band energies, 5 runs (48 atoms, 105 k-points, spin-polarised): from 53 s (bands at 68 k-points) to 2.9 min (bands at 291 k-points) on 16 vCPUs (AMD EPYC), summing to 11 min.", "BoltzTraP2, band interpolation and Boltzmann transport (48 atoms, 10 bands, 593 irreducible k-points): 7 s on 4 vCPUs (Intel Xeon).", "Together these used 3.0 vCPU-hours."]}}